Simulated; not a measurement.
{"material": "GaN with Be on 4.17% of the cation sites and O on 4.17% of the anion sites, stress-free", "wanted": "its permittivity, stiffness and piezoelectric constants", "series": ["Wurtzites with 2 Be on cation sites and 2 O on anion sites, in a cell of 48 formula units, stress-free: the host changes", "GaN with 2 X on cation sites and 2 O on anion sites, in a cell of 48 formula units, stress-free: the element X changes", "GaN with n Be on cation sites and n O on anion sites, in a cell of 48 formula units, stress-free: the number n changes"], "method": "Plane-wave PAW DFT in our DFT code, at 0 K, in a neutral periodic cell of 48 formula units, Ga46Be2N46O2, with a smooth cutoff centred at 570 eV (510 in HSE06). Structures were searched with the learned potential PET-MAD, and relaxed on the forces of r²SCAN+rVV10. The cations are in one fixed quasi-random arrangement. Vacancies and guest anions are on the lowest sites that a search of the stress-free phase found. The cell's a and c are relaxed, and it keeps its hexagonal shape. Values in r²SCAN, PBEsol, LDA and HSE06 are each relaxed again in that functional, on its own lattice. Gaps are between the last filled and the first empty level on four k-points that include Γ, after a search for lower electronic states. Optical permittivities and Born charges are by perturbation theory, on k-points that our DFT code refines. The ions' harmonic response, the stiffness and the Berry phases are by finite differences on a shifted 2×2×2 k-mesh, and in HSE06 on those four points.", "definitions": "Permittivities are relative and at fixed strain, stiffnesses are at fixed field, and piezoelectric constants are the proper ones. All are those of one domain, with no part from moving walls, hopping defects or a change of phase. Axis 3 is c, from a cation to the anion that it bonds along c, and the tensors are averaged about it. d33f = e33/C33 and e31f = e31 − e33·C13/C33 are a clamped film's, kt² = e33²/(e33² + ε₀·ε33·C33), and the sound speed is the longitudinal one at open circuit. The effective polar frequency is that at which one vibration with all the Born charges' strength would give the ions' part of the permittivity. The shifts are means along axis 3, for a field or a strain along it, and linearity is tested only there. Coordinations are Hoppe's effective ones.", "known_errors": ["Mean errors of r²SCAN+rVV10 against measurements at room temperature, with marks that were set beforehand: undoped wurtzites' stiffness, 5% on 15 values (mark 10%); undoped wurtzites' piezoelectric constants, 17% on 6 values (mark 20%); undoped wurtzites' static permittivity, 8% on 5 values (mark 15%); d33 in wurtzite alloys other than AlScN, 57% on 4 values (mark 30%), which misses; their gain in d33, 37% on 6 changes with doping (mark 50%); wurtzites' optical permittivity, 12% on 11 values (mark 10%) and 37% on 5 changes with doping (mark 50%), which misses.", "For GaN alone, the sizes were off by these amounts: static permittivity +0 to +1% (2 values); stiffness −2 to +5% (5 values); optical permittivity +1% (1 value).", "Most alloys' measured values are films' or resonators', and laboratories differ by up to about half, so that error may not all be the method's. Strained films, GaN's piezoelectric constants and hosts other than AlN, GaN and ZnO weren't checked against measurements.", "Against denser k-meshes, in three alloys, the semilocal permittivities, stiffnesses and e33 moved by 0.2% at most, and the shears' e by under 2%.", "In 8 polar cells VASP, along our DFT code's patterns of shifts, differed on average by 12.6% in the ions' part of ε33, 1.2% in e33 and 0.3% in C33.", "In 12 nitride alloys, the standard deviation between two or three quasi-random arrangements was 0 to 8% in e33, 1 to 12% in d33f and 0 to 5% in ε33."], "phases": {"wurtzite": {"static_permittivity_33": {"r²SCAN+rVV10": 10.6, "r²SCAN": 10.65, "PBEsol": 11.29, "LDA": 10.8, "HSE06": 10.26}, "static_permittivity_11": {"r²SCAN+rVV10": 9.92, "r²SCAN": 9.9, "PBEsol": 10.53, "LDA": 10.09, "HSE06": 9.45}, "optical_permittivity_33": {"r²SCAN+rVV10": 5.42, "r²SCAN": 5.41, "PBEsol": 5.91, "LDA": 5.71, "HSE06": 5.11}, "optical_permittivity_11": {"r²SCAN+rVV10": 5.28, "r²SCAN": 5.27, "PBEsol": 5.73, "LDA": 5.55, "HSE06": 4.98}, "e33_C_per_m2": {"r²SCAN+rVV10": 0.85, "r²SCAN": 0.79, "PBEsol": 0.79, "LDA": 0.85, "HSE06": 0.83}, "e31_C_per_m2": {"r²SCAN+rVV10": -0.3, "r²SCAN": -0.28, "PBEsol": -0.31, "LDA": -0.36, "HSE06": -0.31}, "e15_C_per_m2": {"r²SCAN+rVV10": -0.21, "r²SCAN": -0.19, "PBEsol": -0.19, "LDA": -0.23, "HSE06": -0.22}, "d33_pm_per_V": {"r²SCAN+rVV10": 2.7, "r²SCAN": 2.5, "PBEsol": 2.7, "LDA": 2.7, "HSE06": 2.6}, "d31_pm_per_V": {"r²SCAN+rVV10": -1.2, "r²SCAN": -1.1, "PBEsol": -1.2, "LDA": -1.3, "HSE06": -1.2}, "d15_pm_per_V": {"r²SCAN+rVV10": -2.2, "r²SCAN": -2.0, "PBEsol": -2.2, "LDA": -2.5, "HSE06": -2.3}, "d33f_pm_per_V": {"r²SCAN+rVV10": 2.13, "r²SCAN": 1.99, "PBEsol": 2.1, "LDA": 2.1, "HSE06": 2.09}, "e31f_C_per_m2": {"r²SCAN+rVV10": -0.5, "r²SCAN": -0.46, "PBEsol": -0.49, "LDA": -0.56, "HSE06": -0.5}, "thickness_coupling_kt2_percent": {"r²SCAN+rVV10": 1.9, "r²SCAN": 1.6, "PBEsol": 1.6, "LDA": 1.8, "HSE06": 1.9}, "C33_GPa": {"r²SCAN+rVV10": 399, "r²SCAN": 394, "PBEsol": 377, "LDA": 404, "HSE06": 396}, "C11_GPa": {"r²SCAN+rVV10": 344, "r²SCAN": 341, "PBEsol": 327, "LDA": 351, "HSE06": 347}, "C12_GPa": {"r²SCAN+rVV10": 125, "r²SCAN": 121, "PBEsol": 119, "LDA": 130, "HSE06": 123}, "C13_GPa": {"r²SCAN+rVV10": 94, "r²SCAN": 90, "PBEsol": 90, "LDA": 98, "HSE06": 93}, "C44_GPa": {"r²SCAN+rVV10": 94, "r²SCAN": 95, "PBEsol": 88, "LDA": 93, "HSE06": 98}, "sound_speed_along_c_km_per_s": {"r²SCAN+rVV10": 8.2, "r²SCAN": 8.17, "PBEsol": 7.99, "LDA": 8.16, "HSE06": 8.2}, "gap_eV": {"r²SCAN+rVV10": 2.41, "r²SCAN": 2.42, "PBEsol": 1.92, "LDA": 2.13, "HSE06": 3.29}, "lattice_constants_A": {"r²SCAN+rVV10": [3.166, 5.147], "r²SCAN": [3.174, 5.158], "PBEsol": [3.17, 5.159], "LDA": [3.14, 5.114], "HSE06": [3.175, 5.15]}, "what_explains_them_in_r²SCAN+rVV10": {"c_over_a": 1.626, "mean_u": 0.3763, "least_and_most_buckling_of_a_column_A": [0.61, 0.74], "volume_per_cation_site_A3": 22.34, "density_g_per_cm3": 6.042, "by_element": {"Ga": {"coordination": 4.0, "bond_A": 1.94, "bader_charge_e": 1.67, "born_charge_11_33_e": [2.63, 2.76], "shift_against_N_pm_per_MV_per_cm": 0.23, "shift_against_N_pm_per_percent_of_strain": 0.84}, "Be": {"coordination": 3.1, "bond_A": 1.744, "bader_charge_e": 1.74, "born_charge_11_33_e": [1.82, 2.03], "shift_against_N_pm_per_MV_per_cm": 0.3, "shift_against_N_pm_per_percent_of_strain": 0.79}, "N": {"coordination": 4.0, "bond_A": 1.929, "bader_charge_e": -1.69, "born_charge_11_33_e": [-2.6, -2.73]}, "O": {"coordination": 3.7, "bond_A": 1.988, "bader_charge_e": -1.37, "born_charge_11_33_e": [-2.47, -2.74], "shift_against_N_pm_per_MV_per_cm": -0.16, "shift_against_N_pm_per_percent_of_strain": -0.66}}, "largest_shear_stress_that_the_held_shape_leaves_GPa": 0.3, "vacancies'_and_guest_anions'_sites": [{"what": "O", "bonded_sites": ["Be", "Ga", "Ga", "Ga"], "nearest_dopant_A": 1.9}, {"what": "O", "bonded_sites": ["Be", "Ga", "Ga", "Ga"], "nearest_dopant_A": 1.9}], "effective_polar_frequency_11_33_per_cm": [529, 527], "ions'_part_of_the_permittivity_33": {"linear": 5.18, "between fields of ±1 MV/cm": 5.18}, "with_the_ions_clamped": {"e33_C_per_m2": -0.85, "C33_GPa": 465}, "ions'_part_of_e33_C_per_m2": {"linear": 1.7, "between strains of ±0.5%": 1.69}}}}, "changes": {"from": "GaN, stress-free", "the wurtzite phase's static permittivity along c": {"r²SCAN+rVV10": 0.06, "r²SCAN": 0.02, "PBEsol": 0.1, "LDA": 0.1, "HSE06": -0.02, "methods_agree_on_the_sign": "too close to tell"}, "the wurtzite phase's e33, in C/m²": {"r²SCAN+rVV10": 0.06, "r²SCAN": 0.06, "PBEsol": 0.04, "LDA": 0.04, "HSE06": 0.06, "methods_agree_on_the_sign": "yes"}, "the wurtzite phase's d33 with its plane clamped, in pm/V": {"r²SCAN+rVV10": 0.17, "r²SCAN": 0.17, "PBEsol": 0.14, "LDA": 0.12, "HSE06": 0.17, "methods_agree_on_the_sign": "yes"}, "the wurtzite phase's thickness coupling kt², in %": {"r²SCAN+rVV10": 0.3, "r²SCAN": 0.2, "PBEsol": 0.1, "LDA": 0.1, "HSE06": 0.3, "methods_agree_on_the_sign": "too close to tell"}, "the wurtzite phase's C33, in GPa": {"r²SCAN+rVV10": -5, "r²SCAN": -5, "PBEsol": -5, "LDA": -5, "HSE06": -5, "methods_agree_on_the_sign": "yes"}}, "r²SCAN+rVV10_structure_of_the_wurtzite_phase": {"cell_A": [[9.497, 0.0, 0.0], [0.0, 10.967, 0.0], [0.0, 0.0, 10.295]], "fractional_positions": {"Ga": "0.0022 0.0001 0.9996; 0.1682 0.2492 0.0001; 0.9997 0.1677 0.2501; 0.1672 0.4156 0.2500; 0.0043 0.9995 0.4996; 0.1687 0.2466 0.4995; 0.9998 0.1670 0.7499; 0.1670 0.4162 0.7497; 0.0004 0.4996 0.9995; 0.1689 0.7517 0.9996; 0.0056 0.6653 0.2508; 0.1714 0.9185 0.2556; 0.0009 0.5000 0.4999; 0.1698 0.7551 0.5003; 0.0005 0.6673 0.7491; 0.1697 0.9186 0.7463; 0.3349 0.9998 0.9998; 0.4995 0.2501 0.0001; 0.3350 0.1636 0.2554; 0.5018 0.4187 0.2500; 0.4960 0.2459 0.5002; 0.3334 0.1639 0.7466; 0.5007 0.4169 0.7500; 0.3339 0.5001 0.9999; 0.5030 0.7495 0.0042; 0.3374 0.6666 0.2491; 0.5029 0.9118 0.2473; 0.3334 0.4995 0.4999; 0.5025 0.7456 0.4971; 0.3343 0.6673 0.7498; 0.4958 0.9179 0.7451; 0.6661 0.9997 0.9984; 0.8333 0.2510 0.0001; 0.6667 0.1674 0.2493; 0.8296 0.4215 0.2503; 0.6700 0.0013 0.5004; 0.8329 0.2506 0.4999; 0.6662 0.1669 0.7498; 0.8321 0.4178 0.7499; 0.6664 0.5025 0.0054; 0.8338 0.7495 0.9969; 0.8352 0.9189 0.2502; 0.6655 0.5014 0.4966; 0.8304 0.7469 0.4954; 0.6666 0.6671 0.7493; 0.8335 0.9158 0.7489", "Be": "0.3151 0.0095 0.5076; 0.6477 0.6565 0.2576", "N": "0.0024 0.9990 0.1889; 0.1685 0.2483 0.1892; 0.9988 0.1664 0.4384; 0.1672 0.4151 0.4386; 0.9992 0.0000 0.6884; 0.1664 0.2499 0.6884; 0.0000 0.1670 0.9389; 0.1671 0.4164 0.9386; 0.9997 0.5009 0.1882; 0.1687 0.7520 0.1890; 0.0020 0.6684 0.4374; 0.1781 0.9231 0.4435; 0.0001 0.5004 0.6887; 0.1672 0.7502 0.6889; 0.0011 0.6674 0.9397; 0.1683 0.9176 0.9364; 0.3381 0.9979 0.1887; 0.4997 0.2503 0.1893; 0.3327 0.1548 0.4434; 0.4990 0.4142 0.4388; 0.3327 0.0005 0.6755; 0.5001 0.2502 0.6889; 0.3340 0.1658 0.9368; 0.5015 0.4174 0.9394; 0.3329 0.4999 0.1884; 0.5117 0.7442 0.1940; 0.3336 0.6675 0.4378; 0.3336 0.5004 0.6888; 0.5008 0.7506 0.6848; 0.3357 0.6674 0.9392; 0.5003 0.9155 0.9362; 0.6680 0.9984 0.1888; 0.8328 0.2525 0.1889; 0.6657 0.1654 0.4379; 0.8334 0.4173 0.4388; 0.6662 0.9994 0.6871; 0.8328 0.2506 0.6887; 0.6669 0.1664 0.9387; 0.8322 0.4180 0.9392; 0.6655 0.5116 0.1936; 0.6656 0.6665 0.4253; 0.8342 0.9152 0.4369; 0.6662 0.5013 0.6865; 0.8331 0.7495 0.6857; 0.6682 0.6675 0.9382; 0.8342 0.9162 0.9395", "O": "0.5029 0.9157 0.4379; 0.8372 0.7508 0.1875"}}, "run_times": ["one phase's search with PET-MAD, and its r²SCAN+rVV10 relaxations in our DFT code, 2 runs (96 atoms): 469 to 1,083 s each on 8 vCPUs (AMD EPYC).", "r²SCAN+rVV10 relaxations and responses to fields and strains, for 1 phase, in our DFT code (96 atoms): 99 s on one H200.", "the phases relaxed again in r²SCAN, in our DFT code, with steps from PET-MAD (96 atoms): 36 s on 8 vCPUs (AMD EPYC).", "r²SCAN relaxations and responses to fields and strains, for 1 phase, in our DFT code (96 atoms): 68 s on one H200.", "the phases relaxed again in PBEsol, in our DFT code, with steps from PET-MAD (96 atoms): 51 s on 8 vCPUs (AMD EPYC).", "PBEsol relaxations and responses to fields and strains, for 1 phase, in our DFT code (96 atoms): 65 s on one H200.", "the phases relaxed again in LDA, in our DFT code, with steps from PET-MAD (96 atoms): 34 s on 8 vCPUs (AMD EPYC).", "LDA relaxations and responses to fields and strains, for 1 phase, in our DFT code (96 atoms): 52 s on one H200.", "HSE06 relaxations and responses to fields and strains, for 1 phase, in our DFT code (96 atoms): 185 s on one H200."]}